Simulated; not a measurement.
{"subject": "Segregation of Ta to the coincidence interface of Cu(111) with N-terminated TiN(111)", "series": ["Guests at the coincidence interface of Cu(111) with N-terminated TiN(111), in which the guest changes", "Ta at the interfaces of Cu (fcc), in which the other material or the faces that meet changes"], "method": "Plane-wave PAW r²SCAN, at a cutoff of 510 eV, with no spin–orbit coupling, zero-point energy or entropy. The periodic cell has 147 sites and one guest for every 0.66 nm² of the interface, 8.8 Å from its images. Its size is fixed, and its second interface, whose atoms are held, is 14.0 Å away across the Cu. The learned potential PET-MAD proposed forms at the interface from 19 starts. r²SCAN relaxed 3 of those forms, mostly the likeliest to be lowest. The perfect crystal, in a cell of 108 sites, was searched likewise. The starts had the guest both on sites and in holes, and an atom that it replaces goes to the perfect crystal. A guest beside a vacancy wasn't tried, and a large one may lie lower there. Nor was it tried on the sites of the TiN or inside that, where it may lie lower. Relaxations ran to 0.015 eV/Å, looser than the program's default, on 6 k-points with a Gaussian smearing of 0.25 eV. Each energy is a single point on 36 k-points, at a smearing of 0.15 eV, with a search for lower electronic states, extrapolated to no smearing. In those the program solves a few k-points and interpolates to the rest, which isn't its default, and the search's trials take a coarser mesh. The other cells' meshes are about as dense. The other methods are such single points on r²SCAN's lowest structures, scaled to their own volume of Cu: PBEsol (480 eV, lengths × 0.9964) and RPBE (480 eV, lengths × 1.0269). Neighbours are an element's atoms up to 1.25 times as far as its nearest. A segregation energy is a form's energy less that of the guest's lowest form in the perfect crystal, so a negative one means that the interface binds it. Whether the guest would dissolve or precipitate isn't tested.", "known_errors": "In our tests on 6 cases at interfaces, twice the area moved the lowest segregation energy by 0.04 eV on average (8% of the mean size, and at most 0.11 eV), and the change in the work of separation by 0.07 eV on average (8% of the mean size, and at most 0.18 eV). Harder searches on other potentials found a form over 0.05 eV lower, in the bulk or at the interface, in none of 20 random cases, and on the faces in 4 of 20. None of those tests had a compound wire or SiO2. ", "lab_check": "Too few measurements could be compared to pass or fail our segregation energies at interfaces. Against the only one, a loosely measured enthalpy at Al's interface with Al₂O₃, r²SCAN bound the guest too weakly, by 57% of the measured size.", "clean_interface": {"method": "r²SCAN", "surface_cells_of_wire_and_partner": [4, 3], "angle_between_their_shortest_lattice_vectors_deg": 30.0, "wire_strain_percent": 0, "partner_principal_strains_percent": [-2.4, -2.4], "wire_thickness_A": 14.0, "partner_thickness_A": 8.9, "wire_atoms_in_a_full_layer": 12, "wire_atoms_added_at_the_interface": 0, "wires_outer_layers": [{"atoms": 12, "spacing_from_the_partners_first_layer_A": 1.69}], "pairs_across_the_interface": {"Cu-N": {"shortest_A": 1.9, "within_2.44_A": {"pairs_per_nm2": 31.6, "mean_A": 2.13}}, "Cu-Ti": {"shortest_A": 2.81, "within_3.5_A": {"pairs_per_nm2": 27.1, "mean_A": 3.06}}}, "work_of_separation_J_m2": 2.07, "work_of_parting_one_layer_within_the_wire_J_m2": 3.47, "found_by": "learned potentials' searches over translations and the number of the wire's atoms, with the lowest forms relaxed in r²SCAN. The orientation and termination were chosen, and the interface was kept sharp."}, "doubts": ["Some of these results are doubtful; see the notes after them."], "in_the_perfect_crystal": [{"form": "in place of Cu", "r²SCAN": {"site_without_the_guest": {"neighbours": "12 Cu at a mean 2.53 Å", "Voronoi_volume_A3": 11.4}, "guest_to_neighbours_A": {"Cu": [2.59, 2.59, 2.59, 2.59, 2.59, 2.59, 2.59, 2.59, 2.59, 2.59, 2.59, 2.59]}, "guest_Voronoi_volume_A3": 12.3, "largest_move_of_the_host_A": 0.06, "guest_Bader_charge_e": 1.17, "guest_Hirshfeld_moment_muB": 0.0}, "PBEsol": {"guest_Hirshfeld_moment_muB": 0.0}, "RPBE": {"guest_Hirshfeld_moment_muB": 0.0}}], "at_the_interface": [{"form": "in place of Cu, 0.4 Å from the plane", "such_places_per_nm2": 13.55, "r²SCAN": {"site_without_the_guest": {"neighbours": "2 N at a mean 2.17 Å, 9 Cu at a mean 2.53 Å and 3 Ti at a mean 3.28 Å", "Voronoi_volume_A3": 10.9}, "guest_off_that_site_A": 0.81, "guest_to_neighbours_A": {"N": [1.99, 2.0, 2.08], "Cu": [2.57, 2.66, 2.66, 2.67, 2.7, 2.8, 2.84, 2.91, 3.0]}, "guest_Voronoi_volume_A3": 11.0, "largest_move_of_the_host_A": 0.67, "guest_Bader_charge_e": 1.94, "guest_Hirshfeld_moment_muB": 0.0}, "PBEsol": {"guest_Hirshfeld_moment_muB": 0.0}, "RPBE": {"guest_Hirshfeld_moment_muB": 0.0}}, {"form": "in place of Cu, 2.9 Å from the plane (the roomiest site)", "such_places_per_nm2": 4.52, "r²SCAN": {"site_without_the_guest": {"neighbours": "12 Cu at a mean 2.53 Å", "Voronoi_volume_A3": 11.5}, "guest_to_neighbours_A": {"Cu": [2.57, 2.58, 2.58, 2.58, 2.59, 2.59, 2.59, 2.59, 2.59, 2.61, 2.61, 2.61]}, "guest_Voronoi_volume_A3": 12.3, "largest_move_of_the_host_A": 0.07, "guest_Bader_charge_e": 1.21, "guest_Hirshfeld_moment_muB": 0.0, "segregation_energy_eV": -0.01}}], "cohesion": {"method": "The cell is parted between its two materials by 13 Å of vacuum, with a dipole correction, and relaxed. The change in the work of separation is the guest's energy on the faces less that in its lowest form at the interface (Rice and Wang's measure), so a positive one strengthens it and a negative one embrittles it. This is ideal brittle parting, with no plasticity, and it matters only as far as the guest gathers there. r²SCAN relaxed 4 of the potential's forms on the faces. The two materials stay joined at the cell's second interface.", "lab_check": "This sort missed its lab check, of the sign of a guest's effect on adhesion. With the guest in the lowest form that counted on either face, r²SCAN (in some cases r²SCAN+rVV10) had the right sign in 12 of 13 cases where it lowers a measured adhesion, and in 6 of 11 where it raises one (3 of 11 before we found values on oxides' faces unsound, and stopped counting them). With the guest kept on the wire's face those were 9 of 13 and 9 of 11. Most of the measurements are loose, and a bare face can be far more reactive than a real one.", "with_the_guest_on_the_face_of_the_wire": {"form": "in place of Cu, 1.9 Å beneath the outermost plane of the face of Cu", "r²SCAN": {"site_without_the_guest": {"neighbours": "12 Cu at a mean 2.52 Å", "Voronoi_volume_A3": 11.3}, "guest_to_neighbours_A": {"Cu": [2.55, 2.55, 2.55, 2.58, 2.58, 2.58, 2.58, 2.58, 2.58, 2.66, 2.66, 2.66]}, "guest_Voronoi_volume_A3": 12.3, "largest_move_of_the_host_A": 0.19, "guest_Bader_charge_e": 1.21, "guest_Hirshfeld_moment_muB": 0.0, "change_in_work_function_eV": -0.02, "segregation_energy_eV": 0.0}, "PBEsol": {"guest_Hirshfeld_moment_muB": 0.0}, "RPBE": {"guest_Hirshfeld_moment_muB": 0.0}, "change_in_work_of_separation_eV_per_guest": {"r²SCAN": 2.48, "PBEsol": 2.67, "RPBE": 2.67}}, "with_the_guest_on_the_face_of_the_other_material": {"form": "added, 1.1 Å beyond the outermost plane of the face of TiN", "r²SCAN": {"guest_to_neighbours_A": {"N": [1.88, 1.88, 1.88]}, "largest_move_of_the_host_A": 0.29, "guest_Bader_charge_e": 2.05, "guest_Hirshfeld_moment_muB": 0.45, "change_in_work_function_eV": -2.78, "segregation_energy_eV": -3.43}, "PBEsol": {"guest_Hirshfeld_moment_muB": 0.25}, "RPBE": {"guest_Hirshfeld_moment_muB": 0.4}}}, "structure": {"about": "The lowest form at the interface, relaxed in r²SCAN, in Å, from the guest outwards. The interface is normal to z.", "cell": [[7.585, 4.379, 0.0], [-7.585, 4.379, 0.0], [0.0, 0.0, 22.909]], "atoms": "Ta 0.00 0.00 0.00; N 0.72 -1.42 1.20; N 0.72 1.44 1.19; N -1.72 0.01 1.17; Cu -2.49 -0.01 -0.66; Cu 1.37 -2.20 -0.56; Cu 1.37 2.20 -0.58; Cu -1.23 2.30 -0.60; Cu -1.25 -2.32 -0.61; Cu 2.73 -0.01 -0.59; Cu -1.05 0.75 -2.53; Ti 1.61 0.02 2.42; Cu 0.17 -1.45 -2.52; Ti -0.99 -1.49 2.36; Ti -1.00 1.51 2.35; Cu 1.45 0.71 -2.52; N 3.21 0.01 1.28; N -0.15 0.02 3.60; N -1.82 -2.89 1.22; N -1.82 2.92 1.21; Cu -2.33 -1.46 -2.61; Cu 0.19 2.91 -2.60; Ti 1.55 -2.90 2.30; Cu 2.71 -1.45 -2.60; Ti 1.54 2.93 2.29; Ti -3.47 0.01 2.24; Cu -3.73 2.15 -0.57; Cu -3.72 -2.18 -0.53; Cu -3.61 0.74 -2.61; N 2.39 -1.46 3.60; N 2.39 1.49 3.60; Cu -2.37 2.94 -2.58; N -0.14 -2.92 3.59; Cu -1.05 -3.69 -2.59; N -0.15 2.94 3.59; N -2.68 -1.44 3.58; N -2.68 1.47 3.57; N -4.35 -1.45 1.21; N -4.35 1.47 1.21; Cu -0.97 -0.72 -4.62; Cu 4.03 0.74 -2.54; Cu 0.29 1.46 -4.62; Ti 4.08 -1.45 2.22; Ti 4.08 1.48 2.24; Cu 1.54 -0.72 -4.62; Cu -4.93 -0.01 -0.29; Ti 0.68 -1.43 4.84; Ti 0.68 1.47 4.84; Ti -1.83 0.02 4.82; Cu 5.18 -0.02 -0.33; Cu -2.24 1.47 -4.63; Cu 0.30 -2.91 -4.61; Cu 2.82 1.47 -4.59; Cu -4.86 -1.44 -2.54; Ti 3.21 0.02 4.82; Cu -3.51 -0.72 -4.64; Ti -1.84 -2.90 4.80; Cu -2.23 -2.92 -4.64; Ti -1.84 2.93 4.80; Cu -0.98 3.65 -4.64; N 4.91 0.01 3.58; Cu 4.07 -0.71 -4.63; N 1.52 0.02 6.05; N -5.19 0.01 3.56; N -1.01 -1.45 6.05; N -1.02 1.48 6.04; Ti -4.36 -1.45 4.79; Cu -6.09 0.72 -2.55; Ti -4.36 1.49 4.79; Cu 0.38 0.01 -6.68; Cu -4.78 1.47 -4.64; N 1.52 -2.91 6.03; N 1.52 2.94 6.03; Ti 6.61 0.02 2.22; N -6.87 0.02 1.27; N -3.54 0.02 6.03; Cu -2.15 0.01 -6.68; Cu -0.88 -2.18 -6.67; Cu -0.88 2.19 -6.67; Cu 1.65 2.20 -6.66; Cu 1.64 -2.18 -6.68; Cu 2.90 0.01 -6.68; Ti -0.18 0.02 7.36; N 4.05 -1.44 6.04; N 4.05 1.48 6.04; Cu -7.41 0.00 -0.59; Cu -6.03 -0.72 -4.62; Cu -3.42 -2.18 -6.68; Cu -3.42 2.20 -6.68; Ti 2.34 -1.45 7.36; Ti 2.34 1.48 7.36; Ti -0.19 -2.90 7.36; Ti -0.19 2.93 7.36; Ti -2.72 -1.45 7.36; Ti -2.72 1.48 7.36; Cu -4.68 0.01 -6.68; Ti -6.91 0.02 4.80; N -1.88 0.02 8.30; N 0.65 1.48 8.43; N 0.65 -1.44 8.44; Cu 5.43 0.01 -6.68; Cu -0.79 0.74 -8.73; Ti 4.87 0.02 7.36; Cu 0.47 -1.45 -8.72; N 3.18 0.02 8.30; N 6.57 0.02 6.04; Cu 1.73 0.75 -8.74; Ti -5.24 0.02 7.36; Cu -2.06 -1.45 -8.73; N -1.87 -2.90 8.43; N -1.88 2.94 8.44; Cu 0.47 2.93 -8.73; Cu 2.99 -1.45 -8.74; Cu -3.33 0.74 -8.74; Cu -2.06 2.93 -8.72; Cu -0.80 -3.63 -8.73; N -4.40 1.48 8.43; N -4.40 -1.44 8.44; Cu 4.26 0.74 -8.73; Cu -7.21 0.01 -6.68; Cu -4.59 -1.45 -8.72; Cu 0.63 0.02 10.05; Cu -0.60 -2.19 10.05; Cu -0.60 2.23 10.05; Cu -1.88 0.02 10.20; Cu 1.93 -2.15 10.05; Cu 1.93 2.19 10.05; Cu -5.85 0.75 -8.73; Cu 3.18 0.02 10.20; Cu -3.12 -2.15 10.05; Cu -3.13 2.19 10.05; Cu -0.70 -0.73 -10.77; N -6.93 0.02 8.30; Cu 0.56 1.47 -10.82; Cu 1.81 -0.71 -10.78; Cu -4.43 0.02 10.05; Cu -1.96 1.49 -10.77; Cu 0.56 -2.89 -10.77; Cu -3.24 -0.72 -10.78; Cu 3.09 1.49 -10.77; Cu -1.97 -2.90 -10.82; Cu -0.71 3.67 -10.78; Cu 5.69 0.02 10.05; Cu 4.36 -0.73 -10.77; Cu -4.50 1.47 -10.82; Cu -5.75 -0.72 -10.77; Cu -6.93 0.02 10.20"}, "notes_on_the_results": {"doubts": ["A form that counts at the interface moves three or more of the host's atoms by over 0.6 Å in this narrow cell, so its energy may depend on the coverage. ", "In its lowest form at the interface the two sides have sheared by 0.5 Å, which one atom couldn't do to a wide interface, so its energy depends on the cell's coverage."]}, "run_times": ["relaxations with the learned potential PET-MAD, which propose the guest's sites, 3 runs (108 to 147 atoms): 130 to 269 s each on 16 vCPUs (AMD EPYC, Intel Xeon).", "r²SCAN relaxation, 7 runs (108 to 147 atoms): 95 to 1,275 s each on 8 vCPUs (AMD EPYC).", "r²SCAN single point, with a search for lower electronic states, in the DFT code, 3 runs (108 to 147 atoms): 31 to 36 s each on one H200.", "r²SCAN single point, with a search for lower electronic states, in the DFT code (108 atoms): 426 s on 16 vCPUs (AMD EPYC).", "PBEsol stresses of the perfect crystal, for its lattice, in the DFT code (1 atoms): 4 s on 16 vCPUs (AMD EPYC).", "PBEsol single point, with a search for lower electronic states, in the DFT code, 3 runs (108 to 147 atoms): 529 to 1,857 s each on 16 vCPUs (AMD EPYC, Intel Xeon).", "PBEsol single point, with a search for lower electronic states, in the DFT code, 2 runs (108 to 147 atoms): 22 to 31 s each on one H200.", "RPBE stresses of the perfect crystal, for its lattice, in the DFT code (1 atoms): 5 s on 16 vCPUs (AMD EPYC).", "RPBE single point, with a search for lower electronic states, in the DFT code, 3 runs (108 to 147 atoms): 306 to 1,448 s each on 16 vCPUs (AMD EPYC, Intel Xeon).", "RPBE single point, with a search for lower electronic states, in the DFT code (108 atoms): 30 s on one H100.", "r²SCAN relaxation, 5 runs (147 to 148 atoms): 358 to 3,817 s each on 16 vCPUs (AMD EPYC, Intel Xeon).", "r²SCAN single point, with a search for lower electronic states, in the DFT code, 2 runs (147 atoms): 46 to 67 s each on one H100.", "RPBE single point, with a search for lower electronic states, in the DFT code, 2 runs (147 atoms): 29 to 37 s each on one H200.", "r²SCAN relaxation, 2 runs (147 atoms): 20 to 27 s each on one H100.", "r²SCAN relaxation, 2 runs (147 to 148 atoms): 19 to 31 s each on one H200.", "r²SCAN relaxation, in which at least one calculation stopped for want of memory: 864 s on 16 vCPUs (AMD EPYC).", "r²SCAN relaxation (147 atoms): 441 s on 32 vCPUs (AMD EPYC).", "r²SCAN single point, with a search for lower electronic states, in the DFT code, 3 runs (147 to 148 atoms): 753 to 4,688 s each on 32 vCPUs (AMD EPYC, Intel Xeon).", "PBEsol single point, with a search for lower electronic states, in the DFT code, 2 runs (147 to 148 atoms): 1,103 to 2,027 s each on 32 vCPUs (Intel Xeon).", "PBEsol single point, with a search for lower electronic states, in the DFT code (147 atoms): 39 s on one H100.", "RPBE single point, with a search for lower electronic states, in the DFT code, 2 runs (147 to 148 atoms): 675 to 1,728 s each on 32 vCPUs (Intel Xeon)."]}